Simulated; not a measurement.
{"formula": "Cu5Sn4", "space_group": "C2", "property": "Bader charges", "method": {"name": "r²SCAN, with Bader's analysis of the density", "program": "our DFT code", "known_error": "In our tests on over 100 crystals, our DFT code's and VASP's mean charges of an element differed by 0.01 e in the median, and by about 0.3 e at most, in perchlorates, where our DFT code's match a calculation with all the electrons."}, "notes": ["Sites are numbered by element in the order of the structure's list, and are given only where an element's atoms differ by 0.05 e or more.", "A Bader charge is not an oxidation state: in a salt it's usually smaller, and in an alloy it also counts how the atoms share the space.", "Our own script averages the atoms' charges, and gives any maximum of the density on a bond between two like atoms of a non-metal or metalloid to those atoms.", "Electrons between the atoms, as in an electride, count as an atom's unless the density has a maximum there.", "The values leave out spin–orbit coupling.", "The remaining notes are on the crystal's structure and ground state.", "r²SCAN puts grey tin, the reference for Sn, about 0.1 eV per atom too far below white tin, the metal (against the real difference in Mehl et al., arXiv:2010.07168). So a metal's formation energy can be about 0.1 eV too high for each Sn atom, as our fit to measured intermetallics also finds, with a wide scatter. That changes its energy above the hull only where elemental Sn is a competing phase."], "values": {"mean_charges_e": {"Cu": -0.18, "Sn": 0.23}, "charges_of_unlike_sites_e": {"Cu1": -0.15, "Cu2": -0.17, "Cu3": -0.22, "Cu4": -0.16, "Cu5": -0.17, "Cu6": -0.22, "Cu7": -0.15, "Cu8": -0.21, "Sn1": 0.19, "Sn2": 0.21, "Sn3": 0.26, "Sn4": 0.23, "Sn5": 0.23, "Sn6": 0.25, "Sn7": 0.22}, "mean_basin_volumes_Å3": {"Cu": 13.8, "Sn": 22.1}}, "structure": {"cell": {"a": 12.688, "b": 7.319, "c": 10.162, "beta": 90.55}, "sites": [["Cu", "2a", 0, 0, 0], ["Cu", "4c", 0.0071, 0.3189, 0.8745], ["Cu", "4c", 0.0077, 0.3351, 0.6235], ["Cu", "4c", 0.1606, 0.861, 0.8746], ["Cu", "4c", 0.166, 0.8403, 0.1258], ["Cu", "4c", 0.1678, 0.8549, 0.6236], ["Cu", "4c", 0.1701, 0.1771, 0.7486], ["Cu", "4c", 0.1737, 0.8336, 0.3767], ["Sn", "2a", 0, 0.6439, 0], ["Sn", "2b", 0, 0.6706, 0.5], ["Sn", "4c", 0.0092, 0.9921, 0.2686], ["Sn", "4c", 0.1512, 0.4986, 0.2491], ["Sn", "4c", 0.1643, 0.5339, 0.7513], ["Sn", "4c", 0.1684, 0.1766, 0.4802], ["Sn", "4c", 0.1787, 0.1854, 0.0184]], "relaxed_in": "r²SCAN", "starting_structure": "a calculated one from the Materials Project"}, "ground_state": {"method": "r²SCAN", "program": "our DFT code", "energy_above_hull_meV_per_atom": 27, "magnetic_order": "none"}, "run_times": {"this_property": ["Our DFT code, r²SCAN single point with Bader charges (27 atoms, 200 k-points): 1.9 min on 16 vCPUs (AMD EPYC)."]}}